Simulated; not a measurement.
{"step": "(CH3)2NNH2* → N(CH3)2* + NH2*", "covered_by": "(EtCp)*, 3 in the cell, or 1.9 a nm²", "abbreviations": {"EtCp": "ethylcyclopentadienyl, C7H9"}, "face": "Ir(111)", "about": "Part of a network of reactions for the thermal atomic layer deposition of Ir on itself. The slab was cut from the crystal at rev-vdW-DF2's lattice (a = 3.859 Å), and is 11.1 Å thick, with its lowest 67% of atoms held. In rev-vdW-DF2's tests of this slab with Cl, CO and an adatom, a finer k-mesh than the energies' moved an energy of adsorption by up to 0.02 eV (1.0%), a wider cell (where the site was the same) by 0.05 eV (2.3%), and more held layers by 0.06 eV (2.9%), where the percentages are of those energies' mean size.", "method": "Plane-wave PAW DFT in our DFT code. rev-vdW-DF2 made the structures and vibrations, from starts that learned potentials proposed, and r²SCAN+rVV10, optB88-vdW and RPBE are single points on those structures. optB88-vdW is close kin to rev-vdW-DF2, so their agreement shows little. RPBE has no dispersion, so it binds large fragments too weakly, to the slab and to each other. A star marks what is adsorbed. Energies are electronic, with no zero-point energy unless they say so. PET-MAD ran with D3 dispersion. The slab is Ir150, with its lowest 100 atoms held, in a cell of 1.61 nm² by 30 Å, with a dipole correction. Its k-mesh is 2×2 shifted for structures and 3×3 shifted for energies, which are extrapolated from a Gaussian smearing of 0.2 eV. Each energy had a search for lower electronic states. rev-vdW-DF2's also tested for a magnet, and the other methods have spin only where it found one. In a bond or a structure the slab's atoms are marked (s) and the layer's (l), and z is from the slab's highest atom under the layer alone. Atoms count as bonded within 1.22 times the sum of their covalent radii plus 0.1 Å, and hollows of different stacking aren't told apart. Wavenumbers are with the slab held still, so by the reduced mass the stretch of a bond to one of its atoms is too low, by up to about half where that atom is much the lighter. The layer is held still too, so the stretch of a heavy atom's bond to one of its light atoms can be several times too low. The layer's copies are spectators, and whatever the equation names is added to them. Every structure has that same count, which stay whole on the slab but are arranged anew, and its energy is taken against the layer alone, as its own search arranged it, which needn't be the lowest way. What is added can squeeze the spectators into the rest of a small cell, which can cost more than on a wide face at this coverage. Only a metal atom that is added, bare or in a complex, may bond to spectators, and not if one of its ligands is their like. Any other bond to one counts as another species, and so as another step. Whether such a layer would form, or last at a process's temperature, isn't tested here. Each reactant and product is at its lowest found, in a cell of its own with the whole layer.", "the_layer_alone_in_rev-vdW-DF2": {"copies_by_their_bonds": {"C to 1 Ir (×5)": 3}}, "search": "The learned potential PET-MAD began 18 scans and 40 guesses with the bonds half made, tried tops in 64 further arrangements of the spectators, and refined the lowest. DFT tried 3 of its lowest paths, and a lower one may exist. Moves between sites, of the spectators too, are taken to be faster than the step.", "known_errors": ["Against 15 barriers of small molecules on Ru, Rh, Ir and NiAl, derived from measurements (three are those of functionals that match molecular beams, one of them RPBE), the mean absolute error was 0.41 eV (46% of the mean size) in rev-vdW-DF2, 0.50 (55%) in r²SCAN+rVV10, 0.35 (39%) in optB88-vdW and 0.16 (18%) in RPBE. On average rev-vdW-DF2 put the 7 from the gas 0.56 eV (77%) too low, the 5 splittings on the surface 0.29 eV (31%) too low and the 3 recombinations 0.28 eV (22%) too high. In rev-vdW-DF2, 29 differences between them of over 0.2 eV (0.87 on average) were 58% off, and 86% had the right sign. So rev-vdW-DF2 missed our pass mark (0.2 eV and 25%, with differences under 50% off and 85% right in sign). RPBE met it. Trends between faces are barely tested. No measured case had a halogen, a precursor or a large ligand, or was on Mo or a silicide.", "That check is of clean faces. Among spectators only two values were checked, water's binding among O on Ru and CO's barrier to burning among O on Rh (with 0.44 of a layer, against the measured 0.5), and the mean absolute error was 0.18 eV (20% of the mean size) in rev-vdW-DF2, 0.33 (37%) in r²SCAN+rVV10, 0.18 (21%) in optB88-vdW and 0.27 (30%) in RPBE. These are too few for a pass.", "A lower arrangement may exist. A fragment that is no step's reactant has seldom had such a start.", "Of 161 random states and tops on covered faces, a search twice as long from another seed found one lower by over 0.1 eV for 29 (18%), by 1.12 eV at most, and only a higher one for 25. It found one for 1 of the 2 that had none.", "In 14 random cases with no spin in the narrower cells, VASP's r²SCAN+rVV10 gave the saddles' heights over their two ends within 0.008 eV of this program's on average (1.0% of their mean size), and 0.04 eV at worst."], "outcome": "The top is a saddle that was converged on DFT's forces, with a negative curvature along its mode. DFT relaxations from its two sides gave the structures before and after it. Those could stop at 0.05 eV/Å, so either may be a shelf and no true minimum.", "top_above_the_reactants_eV": {"covered": {"rev-vdW-DF2": 0.17, "r²SCAN+rVV10": 0.19, "optB88-vdW": 0.2, "RPBE": 0.37, "range": "0.20 eV, 86% of their mean size (0.03 eV without RPBE)"}, "clean": {"rev-vdW-DF2": 0.2, "r²SCAN+rVV10": 0.29, "optB88-vdW": 0.17, "RPBE": 0.2}}, "top_above_the_free_molecule_eV": {"covered": {"rev-vdW-DF2": -1.06, "r²SCAN+rVV10": -1.25, "optB88-vdW": -1.12, "RPBE": 0.32, "range": "1.57 eV, 167% of their mean size (0.19 eV without RPBE)", "signs": "differ, but only by RPBE's"}, "clean": {"rev-vdW-DF2": -1.65, "r²SCAN+rVV10": -1.91, "optB88-vdW": -1.66, "RPBE": -0.27}}, "rise_of_the_top_from_the_clean_face_eV": {"rev-vdW-DF2": 0.59, "r²SCAN+rVV10": 0.65, "optB88-vdW": 0.54, "RPBE": 0.59, "range": "0.11 eV, 19% of their mean size (0.11 eV without RPBE)", "signs": "agree"}, "rates": {"about": "By transition-state theory, at kT/h over the highest in free energy of the top and the two sides, with no tunnelling, diffusion or count of equivalent paths. Where two fragments meet, a constant is per site, and is to be multiplied by both coverages. The adsorbate's atoms vibrate harmonically on a rigid slab, with imaginary modes and those under 50 cm⁻¹ raised to that, which understates the entropy of what is loosely bound. They leave out the layer's own vibrations and the entropy of its arrangements. The products apart have no energy here, so no rise to them is counted.", "°C": [200, 300, 400], "forward": {"rev-vdW-DF2_zero_point_change_to_the_top_eV": -0.05, "rev-vdW-DF2_prefactor_over_the_top_at_300_°C_per_s": "1.1e+12", "log10_rate_constant_per_s": {"rev-vdW-DF2": [10.7, 11.0, 11.2], "r²SCAN+rVV10": [10.5, 10.8, 11.0], "optB88-vdW": [10.5, 10.8, 11.0], "RPBE": [8.7, 9.3, 9.7], "range": [2.0, 1.7, 1.5], "range_without_RPBE": [0.2, 0.2, 0.2]}}, "from_the_gas": {"about": "Of an ideal gas that is trapped at every collision, and then either leaves or takes this step, on 15 sites a nm². It assumes a free way to where the path begins, which may be a ready hole in the layer, so the real chance may be orders of magnitude lower.", "collisions_per_site_and_s_at_10_Pa": [10000.0, 9500.0, 8700.0], "log10_chance_per_collision_if_the_way_in_is_free": {"rev-vdW-DF2": [0.0, 0.0, 0.0], "r²SCAN+rVV10": [0.0, 0.0, 0.0], "optB88-vdW": [0.0, 0.0, 0.0], "RPBE": [-9.0, -8.3, -7.7], "range": [9.0, 8.3, 7.7], "range_without_RPBE": [0.0, 0.0, 0.0]}}}, "in_rev-vdW-DF2": {"apart": {"(CH3)2NNH2*": "N to 1 Ir", "NH2*": "N to 2 Ir"}, "along_the_path": {"before": {"eV_against_the_top_on_the_structures_mesh": -0.17, "parting_N5–N10_Å": 1.5, "bonded": "N to 1 Ir (×2)"}, "top": {"eV_against_the_top_on_the_structures_mesh": 0.0, "parting_N5–N10_Å": 1.83, "bonded": "N to 1 Ir (×2)"}, "after": {"eV_against_the_top_on_the_structures_mesh": -0.34, "parting_N5–N10_Å": 3.04, "bonded": "N to 1 Ir (×2)"}}, "at_the_top": {"bonds_to_the_slab_Å": {"N5–Ir(s)": [2.11], "N10–Ir(s)": [2.01]}, "own_bonds_Å": {"C1–N5": 1.47, "N5–C6": 1.47, "N5–N10": 1.83}, "bader_charge_e": 0.04, "bader_charges_e": {"C1": 0.29, "N5": -0.7, "C6": 0.29, "N10": -0.74}, "work_function_eV": {"the_layer_alone": 3.85, "with_it": 3.41}, "wavenumbers_cm-1": "345i 90 126 158 233 240 282 301 344 377 486 535 638 871 877 940 988 1054 1110 1146 1178 1356 1376 1391 1403 1410 1418 1439 2862 2873 2936 2947 2978 2981 3285 3399", "to_the_nearest_spectators_Å": ["H9–H(l) 2.18", "H3–H(l) 2.43", "H2–H(l) 2.65"], "structure_Å": "C1 0.00 0.00 2.73; H2 -0.96 -0.10 2.19; H3 0.45 -1.00 2.79; H4 -0.15 0.40 3.75; N5 0.90 0.87 1.96; C6 2.09 1.19 2.74; H7 2.67 1.98 2.22; H8 1.81 1.51 3.76; H9 2.73 0.29 2.80; N10 0.00 2.45 1.82; H11 -0.85 2.28 2.37; H12 0.62 3.11 2.31; Ir(s) 1.13 0.44 -0.10; Ir(s) -0.23 2.79 -0.15; H(l) 4.08 -1.39 2.47; H(l) -0.80 -3.05 2.37; H(l) -3.28 1.15 2.47"}}, "notes": ["Some of the clean face's values are from a cell of another width."], "doubts": ["The barrier to getting through the layer from the gas has no estimate here, and may be what limits this step."], "run_times": ["a search for a fragment's layers with the learned potential PET-MAD (262 atoms): 4,219 s on 16 vCPUs (AMD EPYC).", "anneals by molecular dynamics, and relaxations with a learned potential, and not DFT (198 atoms): 129 s on one shared H100.", "relaxations with a learned potential, and not DFT (198 atoms): 2 s on one shared H100.", "rev-vdW-DF2 relaxation of a slab in our DFT code, 4 runs (198 atoms): 288 to 540 s each on 16 vCPUs (AMD EPYC).", "a run of our DFT code that needed more memory, 2 runs (198 atoms): 354 to 375 s each on 16 vCPUs (AMD EPYC).", "rev-vdW-DF2 single point on a slab in our DFT code, with a search for lower electronic states, 3 runs (198 to 210 atoms): 757 to 1,034 s each on 32 vCPUs (AMD EPYC).", "a search for a fragment's poses with the learned potential PET-MAD (162 atoms): 706 s on 16 vCPUs (Intel Xeon).", "a search for a step's saddles with the learned potential PET-MAD, 2 runs (162 to 210 atoms): 2,657 to 3,577 s each on 16 vCPUs (AMD EPYC).", "a search for a fragment's poses among spectators with the learned potential PET-MAD (210 atoms): 701 s on 16 vCPUs (AMD EPYC).", "rev-vdW-DF2 search for a saddle and its ends in our DFT code, with the learned potential PET-MAD choosing the steps (210 atoms): 6,422 s on 16 vCPUs (Intel Xeon).", "r²SCAN+rVV10 single point on a slab in our DFT code, with a search for lower electronic states (198 atoms): 1,107 s on 16 vCPUs (AMD EPYC).", "optB88-vdW single point on a slab in our DFT code, with a search for lower electronic states (198 atoms): 340 s on 16 vCPUs (AMD EPYC).", "RPBE single point on a slab in our DFT code, with a search for lower electronic states (198 atoms): 311 s on 16 vCPUs (AMD EPYC).", "rev-vdW-DF2 single point on a slab in our DFT code, with a search for lower electronic states (198 atoms): 130 s on 16 vCPUs (AMD EPYC).", "r²SCAN+rVV10 single point on a slab in our DFT code, with a search for lower electronic states (210 atoms): 408 s on 32 vCPUs (AMD EPYC).", "optB88-vdW single point on a slab in our DFT code, with a search for lower electronic states (210 atoms): 250 s on 32 vCPUs (Intel Xeon).", "RPBE single point on a slab in our DFT code, with a search for lower electronic states (210 atoms): 124 s on 32 vCPUs (AMD EPYC).", "rev-vdW-DF2 force constants of an adsorbate by finite differences in our DFT code, 2 runs (210 atoms): 2,179 to 5,654 s each on 16 vCPUs (AMD EPYC, Intel Xeon)."]}